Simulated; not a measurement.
{"formula": "Ca2Bi2Se5", "space_group": "P-3m1", "property": "point defect", "of": {"defect": "Ca vacancy"}, "method": {"name": "HSE06 supercell at one k-point, with the atoms held where r²SCAN+rVV10 left them after a search in PBEsol, and corrected for its size", "program": "VASP 6.6.1, with our DFT code for the band gap and the permittivities, and pydefect 0.10.1 for the correction"}, "notes": ["Charges from +2 to −2 were calculated, in a supercell of 63 atoms whose images lie 11.0 Å apart. There, at one mean-value k-point, away from Γ, VASP relaxed 22 defect structures with PBEsol, and then, with r²SCAN+rVV10, the best at each charge that the defect held. A relaxation stops, often at its first step in the second functional, once it is predicted to gain under 4 meV more in the first or 8 meV in the second, and that gain is counted. One that runs out of steps may have up to 50 meV left. The size correction (after Kumagai and Oba) uses a static permittivity of 12 to 37 by axis.", "At a charge of 0 or above, the vacancy's holes can bond the anions around it in many ways. So further starting structures brought those anions together, or moved one towards the empty site. The most promising new structures, if any, were also relaxed in r²SCAN+rVV10, and count where it finds them clearly lower. A still lower one isn't ruled out.", "A shallow level's depth isn't the hybrid's own, since the model takes its mass and permittivity from the study in r²SCAN.", "The remaining notes are on the crystal's structure and ground state.", "The ground state's two gaps alone don't show whether spin–orbit coupling has inverted the bands.", "Without spin–orbit coupling, the gap in r²SCAN+rVV10 of a compound of Pb, Bi or Po can be far wider than the real one, as it is in PbTe and Bi₂Te₃.", "With spin–orbit coupling a gap in r²SCAN+rVV10 is usually too narrow, unless the bands are inverted, so it needn't be nearer the real one than the gap without."], "caution": "Some of these results are doubtful; see the notes after them.", "values": {"host_band_gap_eV": 1.44, "stable_charges": [0, -1, -2], "transition_levels": [{"charges": "0/-1", "above_valence_band_eV": 0.01, "below_conduction_band_eV": 1.43, "kind": "shallow acceptor"}, {"charges": "-1/-2", "above_valence_band_eV": 0.05, "below_conduction_band_eV": 1.39, "kind": "shallow acceptor"}]}, "structure": {"cell": {"a": 4.163, "c": 16.638}, "sites": [["Ca", "2d", "1/3", "2/3", 0.1027], ["Bi", "2c", 0, 0, 0.3227], ["Se", "1a", 0, 0, 0], ["Se", "2d", "1/3", "2/3", 0.4147], ["Se", "2d", "1/3", "2/3", 0.7955]], "relaxed_in": "r²SCAN+rVV10", "starting_structure": "a calculated one, made by putting other elements into a structure from the Materials Project or the Crystallography Open Database and relaxing it with the learned potential PET-OMat"}, "ground_state": {"method": "r²SCAN+rVV10", "program": "our DFT code", "energy_above_hull_meV_per_atom": 15, "magnetic_order": "none"}, "notes_on_the_results": {"notes": ["VASP then ran HSE06 on two of the defect's structures and on the perfect cell, with the atoms held. Those are the states that were stable in r²SCAN or might become so, and the hybrid hasn't tested any other charge. The valence-band top is the perfect cell's highest level, moved by r²SCAN's step from its k-point to the true top, and the gap of 1.4 eV is HSE06's by our DFT code. These values leave out spin–orbit coupling, which narrows the ground state's gap by 0.69 eV.", "As the Fermi level rises through the gap, the defect's charge goes from 0 to −1, then −2. (0/−1) is shallow: no deeper state of its hole was found, and a hydrogen-like model with a calculated band mass of 0.59 free-electron masses binds it by roughly 0.013 eV. (−1/−2) is shallow: no deeper state of its hole was found, and a hydrogen-like model with a calculated band mass of 0.59 free-electron masses binds it by roughly 0.05 eV. No positive state was found to be stable in the gap.", "Counting from the valence-band top, the study from r²SCAN+rVV10's energies, in the same gap, has (0/−1) shallow, about 0.013 eV from the valence-band top by a hydrogen-like model; (−1/−2) shallow, about 0.05 eV from the valence-band top by a hydrogen-like model.", "At a charge of −2, its 6 nearest Se (at first 2.94 Å away) move about 0.1 Å outwards.", "In HSE06 some of the charge is in a band at a charge of −1, so that state is left out.", "These further numbers aren't settled. A state at a charge of −1 isn't counted, since some of the charge is in a band. If it is counted, then by HSE06's own states, at −1 and −2, (−1/−2) lies 0.16 eV inside the valence band. The energy of so spread a hole depends on the cell. At its one k-point, the perfect crystal's highest filled level lies 0.20 eV below the valence-band top, and the hole gains up to 0.07 eV by exchange with itself."], "on_the_method": {"known_error": "This sort of defect wasn't checked systematically, but donors' levels deeper than 0.1 eV were 0.3 eV from measured ones on average, and anion vacancies' 0.5 eV."}}, "run_times": {"this_property": ["Our DFT code, r²SCAN single point, 2 runs (9 atoms): 6 s (36 k-points) and 13 s (225 k-points) on 4 vCPUs (AMD EPYC).", "Our DFT code, r²SCAN single point with band energies, 2 runs (9 atoms, 36 k-points): 7 s (bands at 5 k-points) and 18 s (bands at 59 k-points) on 4 vCPUs (AMD EPYC).", "Our DFT code, HSE06 single point (9 atoms, 98 k-points): 47 s on 16 vCPUs (AMD EPYC).", "Our DFT code, r²SCAN single point with band energies (9 atoms, 98 k-points, bands at 4 k-points): 9 s on 4 vCPUs (AMD EPYC).", "Our DFT code, r²SCAN DFPT Γ-point phonons, permittivity and Born charges with their ground state (9 atoms, 144 k-points, further k-points of its own for the field's response): 55 s on 16 vCPUs (AMD EPYC).", "pydefect, finite-size charge corrections, 20 runs: 2 to 4 s each on 4 vCPUs (AMD EPYC), summing to 51 s.", "Its runs, timed or not, include those on the perfect crystal, and the semilocal search for the defect's structures."]}}